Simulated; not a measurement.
{"formula": "NaLiCl2", "space_group": "P4/mmm", "property": "band gap", "method": {"name": "HSE06, without phonons or spin–orbit coupling, but for the values that name the coupling", "program": "dft"}, "values": {"band_gap_eV": 6.95, "gap_type": "direct", "valence_top_at": "Γ", "conduction_bottom_at": "Γ", "least_direct_gap_eV": 6.95, "band_gap_with_spin_orbit_eV": 6.91}, "structure": {"cell": {"a": 3.82, "c": 5.399}, "sites": [["Na", "1a", 0, 0, 0], ["Li", "1d", 0.5, 0.5, 0.5], ["Cl", "1b", 0, 0, 0.5], ["Cl", "1c", 0.5, 0.5, 0]], "relaxed_in": "r²SCAN", "starting_structure": "a calculated one from the Alexandria database"}, "ground_state": {"method": "r²SCAN", "program": "dft", "energy_above_hull_meV_per_atom": 34, "band_gap_eV": 6.4, "magnetic_order": "none"}, "notes_on_the_results": {"notes": ["The gap with spin–orbit coupling is HSE06's, less the 0.04 eV that the coupling takes from the gap in r²SCAN on this structure."], "on_the_method": {"known_error": "In our tests on 19 halides to which it gave over 6 eV, HSE06 was 2 eV narrower than the measured gap on average."}}, "run_times": {"this_property": ["HSE06 single point (4 atoms, 64 k-points): 5 s on 16 vCPUs (Intel Xeon).", "r²SCAN+SOC single point with band energies (4 atoms, 108 k-points, with a search for the band edges over many further k-points): 9 s on 4 vCPUs (Intel Xeon).", "Together these used 1.9 vCPU-minutes.", "Of these, the runs added for a study of the band edges with spin–orbit coupling (methods run: r²SCAN+SOC) used 36 vCPU-seconds.", "A calculation may also rest on runs that weren't added for it."]}}